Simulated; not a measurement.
{"formula": "KSrInCl6", "space_group": "P-31c", "property": "refractive index and optical absorption", "method": {"name": "r²SCAN+rVV10 by independent particles, moved to HSE06's gap, without excitons, local fields, phonons or spin–orbit coupling", "program": "dft", "known_error": "In our tests on 54 crystals with direct gaps over 1.2 eV, it missed the refractive index measured below the gap by 3% on average, while Abbe numbers were about a quarter too high, and absorption near the edge was often only half the measured."}, "notes": ["The onsets rest on HSE06's gap, which is too narrow in such halides, and leave out excitons, which lower a real edge and so take back part of that error. In our tests on five, that gap lay from 1.5 eV under the measured edge of absorption to 0.3 above it.", "The remaining notes are on the crystal's structure and ground state.", "The gap of a halide in r²SCAN+rVV10 is typically 25 to 35% too narrow, by our tests."], "structure": {"cell": {"a": 7.131, "c": 12.494}, "sites": [["K", "2b", 0, 0, 0], ["Sr", "2c", "1/3", "2/3", 0.25], ["In", "2d", "2/3", "1/3", 0.25], ["Cl", "12i", 0.0381, 0.3837, 0.6325]], "relaxed_in": "r²SCAN+rVV10", "starting_structure": "a calculated one from the Alexandria database"}, "values": {"refractive_index_at_long_wavelengths": 1.66, "electronic_permittivity": 2.74, "refractive_index_at_589_nm": 1.68, "refractive_index_at_589_nm_by_polarisation": {"across c": 1.68, "along c": 1.67}, "birefringence_at_long_wavelengths": 0.017, "birefringence_at_589_nm": 0.018, "abbe_number": 41, "onset_of_direct_absorption_at_1_per_μm_eV": 5.35, "onset_above_band_gap_eV": 0.05, "onset_of_direct_absorption_at_10_per_μm_eV": 5.63, "direct_absorption_at_589_nm_per_μm": 0, "efficiency_of_an_ideal_solar_cell_0.5_μm_thick_by_direct_absorption_percent": 0.0}, "ground_state": {"method": "r²SCAN+rVV10", "program": "dft", "energy_above_hull_meV_per_atom": 38, "magnetic_order": "none"}, "notes_on_the_results": {"notes": ["Every transition is moved up by 0.85 eV, which makes the least direct gap 5.30 eV, as in HSE06. That is also its band gap.", "The transition across r²SCAN+rVV10's least direct gap, at Γ, is weak: its Kane energy 2|p|²/m is 0.80 eV, as a mean over polarisations (0.02 across c and 2.4 along c). That is summed over the 3 transitions within about 0.03 eV of the lowest. The first transition at that point whose mean Kane energy is 1 eV or more lies 0.28 eV higher.", "Some polarisation reaches 1 per μm at 5.30 eV, and at 5.54 eV all of them do, a spread of 0.23 eV. By axis, it is first reached at 5.54 eV across c and 5.30 eV along c.", "Up to 12 eV, the mean ε₂, smoothed by 0.1 eV, has peaks of 1.4 at 6.1 eV, 5.5 at 7.8 eV, 5.5 at 9.5 eV and 3.2 at 10.8 eV."]}, "run_times": {"this_property": ["HSE06 single point with band energies (18 atoms, 12 k-points, bands at 2 k-points): 57 s on 16 vCPUs (Intel Xeon).", "r²SCAN+rVV10 single point with independent-particle optics (18 atoms, 48 k-points, 180 bands, k·p interpolation between the k-points): 2.0 min on 4 vCPUs (Intel Xeon).", "r²SCAN+rVV10 single point with independent-particle optics (18 atoms, 48 k-points, 1 k-point for the optics, 57 empty bands): 52 s on 4 vCPUs (Intel Xeon).", "Together these used 27 vCPU-minutes."]}}